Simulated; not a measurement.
{"formula": "Sr6Te5Se", "space_group": "C2/m", "property": "spin–orbit splittings at the band edges", "method": {"name": "r²SCAN with spin–orbit coupling", "program": "dft", "known_error": "In our tests on 11 semiconductors with no atom heavier than tellurium, r²SCAN's split-off energies were typically 5% under the measured ones (in Carrier and Wei, arXiv:cond-mat/0403409), while its gaps are usually too narrow, and its spin splittings have had only one test against measurement (Sakano et al., arXiv:1205.3005)."}, "notes": ["The bands, and so the gap, were made self-consistent with spin–orbit coupling, with no atom moved.", "The crystal has an inversion, which with time reversal keeps every level twofold, so no band's spins are split.", "Coordinates of k are in the reciprocal axes of the conventional cell.", "The remaining notes are on the crystal's structure and ground state.", "The gap in r²SCAN+rVV10 is typically 20 to 30% too narrow, by our tests.", "With spin–orbit coupling a gap in r²SCAN+rVV10 is usually too narrow, so it needn't be nearer the real one than the gap without."], "values": {"r²SCAN_gap_without_the_coupling_eV": 2.16, "r²SCAN_gap_with_the_coupling_eV": 1.91, "valence_top_at": "Γ", "conduction_bottom_at": "zone-boundary point k = (0.5, 0.5, −0.5)", "valence_split_off_energy_eV": 0.8, "valence_spin_splitting_meV": 0, "valence_spin_splitting_coefficient_α_eV_Å": 0, "conduction_spin_splitting_meV": 0, "conduction_spin_splitting_coefficient_α_eV_Å": 0}, "structure": {"cell": {"a": 8.083, "b": 13.996, "c": 8.078, "beta": 109.49}, "sites": [["Sr", "4i", 0.259, 0, 0.7451], ["Sr", "8j", 0.2429, 0.3385, 0.7443], ["Te", "2a", 0, 0, 0], ["Te", "4g", 0, 0.3309, 0], ["Te", "4h", 0, 0.1664, 0.5], ["Se", "2d", 0, 0.5, 0.5]], "relaxed_in": "r²SCAN+rVV10", "starting_structure": "a calculated one from the Alexandria database"}, "ground_state": {"method": "r²SCAN+rVV10", "program": "dft", "energy_above_hull_meV_per_atom": 11, "magnetic_order": "none"}, "notes_on_the_results": {"notes": ["Without the coupling, the valence edge at Γ has three levels within 10 meV. With it, the second pair of levels there lies 4.0 meV lower than the first, and the third 798 meV lower. That fits one threefold level which the crystal field has split, with a split-off energy of 796 meV, though the levels' orbitals weren't examined.", "Without the coupling, the conduction edge isn't a threefold level that lies clear of the other bands, so it gets no split-off energy."]}, "run_times": {"this_property": ["r²SCAN single point, 2 runs (12 atoms): 10 s (3×3×3 k-mesh) and 23 s (96 k-points) on 4 vCPUs (AMD EPYC).", "r²SCAN single point with band energies, 2 runs (12 atoms, 3×3×3 k-mesh): 15 s (bands at 75 k-points) and 15 s (bands at 72 k-points) on 16 vCPUs (AMD EPYC).", "r²SCAN single point with band energies (12 atoms, 3×3×3 k-mesh, bands at 17 k-points): 17 s on 4 vCPUs (AMD EPYC).", "r²SCAN+SOC single point with band energies (12 atoms, 3×3×3 k-mesh, with a search for the band edges over many further k-points): 38 s on 16 vCPUs (Intel Xeon).", "Together these used 21 vCPU-minutes."]}}